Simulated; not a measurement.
{"formula": "Cs2SnTe3O12", "space_group": "R-3m", "property": "electric field gradients and quadrupole couplings", "method": {"name": "r²SCAN", "program": "dft", "known_error": "In our tests on 74 crystals, 83 quadrupole couplings of various elements lay typically 10% from the measured ones, and within 25% four times in five, though small ones can be far off."}, "notes": ["The gradients are for atoms at rest. Vzz is the tensor's principal value of largest size. A coupling is the size of eQVzz/h, for the isotope's tabulated quadrupole moment Q (Stone, IAEA, INDC(NDS)-0833, 2021). A site's number counts its element's sites in the structure's order.", "Spin–orbit coupling is left out, which can move the gradients at and beside Sn and Te. In our tests it moved some heavy elements' by next to nothing, and Bi's in Bi₂Se₃ by over half.", "The remaining notes are on the crystal's structure and ground state.", "The gap of an oxide of Zn, Cd, In or tetravalent Sn in r²SCAN is often half the real one."], "structure": {"cell": {"a": 7.264, "c": 17.749}, "sites": [["Cs", "6c", 0, 0, 0.3751], ["Sn", "3a", 0, 0, 0], ["Te", "9d", 0.5, 0, 0.5], ["O", "18h", 0.1301, 0.8699, 0.1877], ["O", "18h", 0.1363, 0.8637, 0.9369]], "relaxed_in": "r²SCAN", "starting_structure": "a guess, made by putting other elements into another crystal's structure, and relaxing or resizing it with learned potentials"}, "values": {"sites": {"Cs": {"Vzz_1e21_V_per_m2": -0.078, "asymmetry": 0.0, "isotope": "133Cs", "quadrupole_coupling_size_MHz": 0.0065, "highest_NQR_line_MHz": 0.0014}, "Sn": {"Vzz_1e21_V_per_m2": -2.67, "asymmetry": 0.0}, "Te": {"Vzz_1e21_V_per_m2": -17.4, "asymmetry": 0.29}, "O1": {"Vzz_1e21_V_per_m2": 14.9, "asymmetry": 0.5, "Vzz_axis": "at right angles to c", "isotope": "17O", "quadrupole_coupling_size_MHz": 9.22, "highest_NQR_line_MHz": 2.65}, "O2": {"Vzz_1e21_V_per_m2": 14.5, "asymmetry": 0.37, "Vzz_axis": "towards a neighbouring Te", "isotope": "17O", "quadrupole_coupling_size_MHz": 8.99, "highest_NQR_line_MHz": 2.63}}}, "ground_state": {"method": "r²SCAN", "program": "dft", "energy_above_hull_meV_per_atom": 0, "magnetic_order": "none"}, "notes_on_the_results": {"notes": ["By Löwdin's projections, O1's p orbital along the axis of Vzz holds 1.44 electrons, and the two across it 1.81 each on average; O2's p orbital along the axis of Vzz holds 1.44 electrons, and the two across it 1.81 each on average. These counts move charge from anions to cations, so they compare only between sites with like neighbours, and to about 0.03 electron. In our tests such counts followed large changes of a gradient, but not always those of about 10%."]}, "run_times": {"this_property": ["r²SCAN single point with electric field gradients (18 atoms, 5×5×5 k-mesh): 15 s on 4 vCPUs (Intel Xeon).", "r²SCAN single point (18 atoms, 5×5×5 k-mesh): 25 s on 4 vCPUs (Intel Xeon).", "Together these used 2.7 vCPU-minutes."]}}